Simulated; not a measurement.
{"formula": "PuIr4B4", "space_group": "P4_2/n", "property": "electric field gradients and quadrupole couplings", "method": {"name": "r²SCAN", "program": "dft", "known_error": "These runs use the DFT code's usual PAW data, as the ground state did."}, "notes": ["The gradients are for atoms at rest. Vzz is the tensor's principal value of largest size. A coupling is the size of eQVzz/h, for the isotope's tabulated quadrupole moment Q (Stone, IAEA, INDC(NDS)-0833, 2021).", "Spin–orbit coupling is left out, which can move the gradients at and beside Pu and Ir. In our tests it moved some heavy elements' by next to nothing, and Bi's in Bi₂Se₃ by over half.", "The remaining notes are on the crystal's structure and ground state.", "A partly filled 5f shell has several states in r²SCAN, and a calculation can end in one that is up to 0.1 eV per atom above the lowest, with another gap and another ranking of the magnetic orders. In our tests, r²SCAN's volumes for metals with moments on plutonium ran from 6% too small to 10% too large.", "The ground state's moments on plutonium are the spins alone, without the orbital moments that spin–orbit coupling brings. The real moments on plutonium, and their order, may be quite different, and in many such metals they vanish.", "DFT can miss strong correlation in the 5f bands of plutonium, so the real states at the Fermi level may be quite different.", "r²SCAN can give a metal moments that are too large, or that the real one lacks, and can choose the wrong order."], "caution": "Some of these results are doubtful; see the notes after them.", "values": {"sites": {"Pu": {"Vzz_1e21_V_per_m2": null}, "Ir": {"Vzz_1e21_V_per_m2": -12.1, "asymmetry": 0.75, "Vzz_axis": "towards a neighbouring B", "isotope": "191Ir", "quadrupole_coupling_size_MHz": 238, "highest_NQR_line_MHz": 130}, "B": {"Vzz_1e21_V_per_m2": 1.27, "asymmetry": 0.74, "isotope": "11B", "quadrupole_coupling_size_MHz": 1.25, "highest_NQR_line_MHz": 0.68}}}, "structure": {"origin_choice": 2, "cell": {"a": 7.656, "c": 3.947}, "sites": [["Pu", "2a", 0.25, 0.25, 0.25], ["Ir", "8g", 0.0904, 0.6404, 0.1416], ["B", "8g", 0.0267, 0.9067, 0.1415]], "relaxed_in": "r²SCAN", "starting_structure": "a calculated one from the Materials Project"}, "ground_state": {"method": "r²SCAN", "program": "dft", "energy_above_hull_meV_per_atom": 0, "magnetic_order": "antiferromagnetic"}, "notes_on_the_results": {"notes": ["In 10²¹ V/m², Vzz comes out as +15.1 (asymmetry 0.26) at Pu. That isn't given as a value, since the f shell may be partly filled, and this calculation can't be relied on for which of its orbitals are filled.", "By Löwdin's projections in the DFT code, Ir's d orbitals hold 7.81 electrons, and dxy + dx²−y² − (dxz + dyz)/2 − dz² is +0.09, with z along the axis of Vzz. These counts move charge from anions to cations, so they compare only between sites with like neighbours, and to about 0.03 electron. A positive imbalance makes Vzz more positive, but uneven p orbitals, which aren't counted, often outweigh it.", "The gradient at Ir is less sure than the known error says.", "At B, a coarser mesh of k-points may change the gradient by up to a quarter, or by 0.04 × 10²¹ V/m² where it is small.", "The gradients are those of the magnetic state, whose order, uneven filling of the orbitals or slight distortion can give a site a gradient or an asymmetry that the structure's symmetry forbids. Where it makes a site's atoms differ, the largest is given. Vzz runs from +1.21 to +1.27 at B. An NQR line leaves out the hyperfine field of that order, which would split it.", "The remaining notes are on the crystal's structure and ground state.", "In its magnetic order, a distortion strains the crystal by up to 0.6% and shifts atoms by up to 0.06 Å, which is averaged out in the structure that is given.", "Spin–orbit coupling takes the ground state's density of states at the Fermi level from 0.28 to 0.37 per eV per atom."]}, "run_times": {"this_property": ["r²SCAN single point with electric field gradients (36 atoms, 224 k-points, spin-polarised): 2.4 min on 16 vCPUs (Intel Xeon).", "r²SCAN single point with electric field gradients on a coarser k-mesh as a check (36 atoms, 108 k-points, spin-polarised): 46 s on 16 vCPUs (Intel Xeon).", "r²SCAN single point (36 atoms, 210 k-points, spin-polarised): 2.9 min on 16 vCPUs (AMD EPYC).", "Together these used 97 vCPU-minutes."]}}